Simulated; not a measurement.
{"formula": "Na2O2", "space_group": "P-62m", "property": "relaxed structure and ground state", "method": {"name": "r²SCANh", "program": "dft", "in_general": "The crystal is relaxed with density functional theory in a plane-wave PAW code, using r²SCANh, a hybrid of r²SCAN with a tenth of exact exchange, with spin. DFT starts from a learned potential's guess (PET-MAD or PET-OMat) where that lies near the starting structure, and from the starting structure too where the guess goes far. A few collinear magnetic orders are tried wherever a moment survives, and the relaxation keeps the starting symmetry unless such an order lowers it. All this is at 0 K, for perfectly ordered crystals, without zero-point energy, spin–orbit coupling, a Hubbard U or long-range dispersion forces. Here r²SCAN relaxes each crystal first and searches its magnetic orders. r²SCANh then relaxes it again on a coarser k-mesh, and its energy is corrected to the usual mesh by the change that r²SCAN shows between the two. That leaves an error of about 2 meV per atom in an insulator, and up to 20 in a metal. Where both functionals give a crystal no moments and a gap of over 0.15 eV, and r²SCAN shows that the coarser mesh displaces its structure, that is corrected in the same way."}, "notes": ["Its formula, as written here, counts as 2 formula units."], "structure": {"cell": {"a": 6.134, "c": 4.425}, "sites": [["Na", "3f", 0.2991, 0, 0], ["Na", "3g", 0.6335, 0, 0.5], ["O", "2e", 0, 0, 0.3302], ["O", "4h", "1/3", "2/3", 0.1718]], "relaxed_in": "r²SCANh", "starting_structure": "a measured one from the Crystallography Open Database", "before_relaxation": {"space_group": "P-62m", "cell": {"a": 6.22, "c": 4.47}, "sites": [["Na", "3f", 0.276, 0, 0], ["Na", "3g", 0.634, 0, 0.5], ["O", "2e", 0, 0, 0.333], ["O", "4h", "1/3", "2/3", 0.167]]}}, "values": {"volume_Å3_per_atom": 12.02, "density_g_per_cm3": 2.69, "formation_energy_eV_per_atom": -1.185, "band_gap_eV": 3.59, "least_direct_gap_eV": 4.04, "magnetic_order": "none"}, "measured": ["Measured at an unlisted temperature: a = 6.220 Å and c = 4.470 Å (Tallman et al., Journal of the American Chemical Society 79, 2979, 1957; COD 4124685). The relaxed volume is 3.7% smaller. In the measured cell, the relaxed fractional coordinates put every atom within 0.15 Å of its measured place."], "notes_on_the_results": {"notes": ["Relaxed Na₂O₂ (its formula unit is taken as NaO): space group P-62m, 12 atoms in the primitive cell, 12.02 Å³ per atom, 2.69 g/cm³", "Neighbours: Na1 has 6 O (4 at 2.29 and 2 at 2.35 Å). Na2 has 6 O (2 at 2.37 and 4 at 2.43 Å). O1 has 1 O at 1.50 Å and 6 Na (3 at 2.35 and 3 at 2.37 Å). O2 has 1 O at 1.52 Å and 6 Na (3 at 2.29 and 3 at 2.43 Å). The shortest Na–Na distance is 3.02 Å.", "DFT ends in this structure both from the starting structure and from a learned potential's guess. Those two relaxations were in r²SCAN, from whose result r²SCANh went on.", "Formation energy: −1.185 eV per atom, from bcc Na (space group Im-3m) and O₂ molecules.", "Magnetism: no moments.", "r²SCAN had relaxed the crystal to 12.13 Å³ per atom.", "Band gap (r²SCANh): 3.59 eV, indirect, from Γ to A. The least direct gap is 4.04 eV, at A. On this structure r²SCAN's gap is 2.57 eV, and its least direct gap is 3.02 eV."]}, "run_times": {"this_calculation": ["r²SCAN single point, 5 runs (12 atoms): from 4 s (45 k-points) to 10 s (80 k-points, spin-polarised) on 4 vCPUs, summing to 38 s.", "r²SCAN relaxation, 2 runs (12 atoms, 80 k-points): 6 s (5 steps) and 13 s (7 steps) on 4 vCPUs.", "r²SCANh relaxation (12 atoms, 45 k-points, 5 steps): 12 s on 16 vCPUs (AMD EPYC).", "r²SCAN single point with band energies, 2 runs (12 atoms, 80 k-points): 5 s (bands at 6 k-points) and 9 s (bands at 69 k-points) on 4 vCPUs (Intel Xeon).", "r²SCANh single point with band energies (12 atoms, 80 k-points, bands at 1 k-point): 15 s on 16 vCPUs (Intel Xeon).", "Together these used 12 vCPU-minutes."]}}